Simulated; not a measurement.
{"material": "amorphous Si₈₉Ca₁₁ oxynitride with 59% N", "nominal_atomic_percent": {"Ca": 4.47, "N": 35.01, "O": 24.33, "Si": 36.19}, "how_its_cells_were_made": "The learned potential PET-MAD-S 1.6 cooled 6 melts of about 100 atoms (starting temperature 3700 to 4000 K) at 81 to 88 K/ps, with its pressure corrected to DFT's, to 45% of their starting temperature, and then to 300 K in a few ps. VASP, in r²SCAN+rVV10 without spin, then relaxed each glass's atoms and volume at 0 K. Springs kept the hot anions from pairing. So fast a quench leaves more disorder than a real glass has, and the composition may really crystallise or unmix.", "cell": "Number 2 of 6. One cell's values scatter about the glass's.", "atoms_in_the_cell": {"Ca": 4, "N": 34, "O": 23, "Si": 35}, "structure": {"method": "A learned potential's quench, last relaxed in r²SCAN+rVV10 by our DFT code.", "cubic_cell_side_angstrom": 10.658, "positions_angstrom": {"Ca": [[10.02, 3.28, 6.95], [5.97, 7.63, 6.75], [2.11, 1.4, 4.31], [5.77, 9.3, 0.71]], "N": [[10.44, 1.03, 7.57], [7.29, 2.55, 10.04], [8.92, 8.25, 9.39], [0.41, 6.61, 10.02], [6.68, 10.34, 9.47], [0.42, 3.79, 8.88], [2.77, 3.9, 10.17], [5.19, 10.03, 6.75], [5.01, 3.11, 1.44], [0.31, 3.31, 3.69], [5.56, 1.75, 8.05], [5.26, 6.92, 0.37], [4.15, 1.88, 5.47], [4.13, 8.53, 2.29], [6.84, 4.61, 1.73], [5.43, 10.12, 3.84], [9.14, 0.31, 9.83], [2.52, 7.4, 0.93], [10.61, 8.17, 1.21], [6.2, 3.81, 6.94], [9.27, 5.65, 8.19], [4.14, 5.62, 2.63], [1.45, 1.29, 9.79], [7.94, 10.3, 7.35], [3.55, 9.93, 10.52], [8.47, 2.13, 3.05], [1.75, 5.69, 7.76], [8.28, 3.58, 5.05], [5.85, 4.4, 9.7], [3.23, 9.85, 5.03], [0.78, 9.57, 9.44], [6.8, 0.89, 5.19], [5.53, 4.55, 4.36], [7.26, 6.15, 5.6]], "O": [[0.4, 3.13, 0.85], [10.13, 0.19, 1.86], [2.76, 10.4, 7.87], [1.06, 5.43, 1.92], [7.61, 6.98, 2.85], [1.23, 7.44, 5.65], [4.78, 7.47, 4.58], [6.75, 6.77, 8.8], [9.18, 4.93, 2.6], [3.22, 5.72, 5.49], [2.51, 3.18, 2.21], [0.35, 9.2, 3.8], [7.34, 8.6, 5.03], [3.52, 3.55, 7.55], [8.21, 10.07, 3.26], [7.43, 0.54, 1.2], [10.11, 9.3, 6.2], [1.85, 10.02, 2.0], [9.36, 1.07, 5.29], [3.4, 7.93, 7.0], [4.16, 5.93, 8.63], [9.56, 7.21, 4.58], [8.32, 6.16, 0.25]], "Si": [[7.03, 10.03, 4.34], [4.05, 6.93, 1.52], [4.73, 2.72, 6.81], [8.28, 9.73, 8.94], [3.01, 4.74, 8.54], [4.23, 8.93, 3.93], [3.5, 9.56, 6.71], [10.64, 8.28, 5.08], [2.34, 10.43, 9.47], [9.47, 0.09, 6.61], [5.03, 0.46, 5.25], [6.88, 4.55, 5.54], [0.98, 6.74, 0.96], [8.65, 0.65, 2.3], [5.46, 6.07, 9.63], [8.04, 5.79, 1.79], [8.38, 6.58, 9.26], [10.53, 8.27, 10.08], [6.38, 3.2, 8.59], [7.65, 0.93, 10.29], [2.36, 6.71, 6.53], [0.04, 0.5, 9.13], [8.05, 1.89, 4.72], [0.94, 3.83, 2.23], [1.18, 2.96, 10.05], [3.47, 3.47, 0.95], [4.36, 5.87, 4.35], [5.43, 4.4, 2.65], [6.39, 3.61, 0.44], [7.95, 7.14, 4.49], [6.27, 0.19, 7.82], [9.31, 3.6, 3.54], [0.21, 5.47, 8.73], [0.32, 9.5, 2.21], [2.9, 9.09, 1.16]]}}, "density": {"method": "The volume that VASP's r²SCAN+rVV10 gave after the learned potential's quench.", "known_error": "It was 4% from the measured density (root mean square) in 45 oxide glasses and dense films.", "g_per_cm3": 2.73}, "thermal_conductivity": {"method": "Calculated by the harmonic theory of Allen and Feldman, in r²SCAN+rVV10 without spin, by our plane-wave PAW DFT code. That relaxed the cell's atoms again at its volume, to 0.003 eV/Å, and found its force constants by perturbation theory, at 500 eV and Γ. They were interpolated to 4×4×4 wavevectors, with the long-ranged forces of the Born charges. A mode's diffusivity sums its couplings to the others by the heat flux, and we gave that sum's delta function a Gaussian's standard deviation of 1.7 meV, which is four spacings of the lower half of the modes. The modes have Bose–Einstein statistics, and the structure is frozen at every temperature. Anharmonicity, the long free paths of sound waves, any electrons' heat and a film's interfaces are left out.", "known_error": "It usually reads low, and it failed its check on films. For about 55 bulk oxide glasses at room temperature, it gave a median 0.8 of the measured value, and 0.65 to 1.1 for eight in ten. About a quarter of those were measured as diffusivities, which we multiplied by our own heat capacities. For 19 oxide and nitride films the median was 0.8 too, but that range was 0.5 to 1.6, and it predicted the changes between one laboratory's films no better than assuming none. In–Zn and In–Ga–Zn oxides read 0.45 to 0.75, and no oxide of Hf or Zr could be checked. Other temperatures are nearly unchecked, and the cold values can be much lower still, as Si₃N₄'s was at 100 K.", "at_300_k_w_per_m_k": 1.04, "along_x_y_and_z_at_300_k_w_per_m_k": [1.02, 1.05, 1.04], "by_temperature_w_per_m_k": {"100 K": 0.427, "150 K": 0.652, "200 K": 0.819, "250 K": 0.943, "300 K": 1.04, "400 K": 1.16, "500 K": 1.24, "600 K": 1.29}}, "dielectric_response": {"method": "Perturbation theory in r²SCAN+rVV10 by our DFT code, on a shifted 2×2×2 mesh, with the ions' part from the harmonic modes at Γ. One soft mode can dominate that part in a cell.", "known_error": "These weren't themselves checked against measurements. In 356 oxide cells both constants were a median 2% above those of a method in VASP, whose static constant erred by about 25% against measured oxides. That one was 1.6 to 1.8 times too high for five of nine films with much La or Zr, and only 0.4 to 0.6 of the four highest measured constants, those of Nb₂O₅, SrTa₂O₆, LaLuO₃ and a bismuth borate.", "electronic_dielectric_constant": 3.29, "static_dielectric_constant": 9.64, "mean_born_charges_e": {"Ca": 2.47, "N": -2.24, "O": -1.92, "Si": 3.15}}, "run_times": ["r²SCAN+rVV10 relaxation, perturbation theory with a field and Allen–Feldman sums in our DFT code (96 atoms): 400 s on 16 vCPUs (AMD EPYC)."]}